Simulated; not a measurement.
{"fragment": "BBr3", "formula": "BBr3", "face": "W(110)", "about": "Part of a network of reactions for the thermal atomic layer deposition of W on itself. The slab was cut from the crystal at rev-vdW-DF2's lattice (a = 3.172 Å), and is 6.7 Å thick, with its lowest 50% of atoms held. In rev-vdW-DF2's tests of this slab with Cl, CO and an adatom, a finer k-mesh than the energies' moved an energy of adsorption by up to 0.04 eV (2.1%), a wider cell (where the site was the same) by 0.010 eV (0.5%), and more held layers by 0.02 eV (0.8%), where the percentages are of those energies' mean size.", "method": "Plane-wave PAW DFT. rev-vdW-DF2 made the structures and vibrations, from starts that learned potentials proposed, and r²SCAN+rVV10, optB88-vdW and RPBE are single points on those structures. optB88-vdW is close kin to rev-vdW-DF2, so their agreement shows little, and RPBE has no dispersion, so it binds large fragments too weakly. A star marks what is adsorbed. Each fragment is alone in its cell on a clean face, where a film that grows is crowded and rough. Energies are electronic, with no zero-point energy unless they say so. The slab is W64, with its lowest 32 atoms held, in a cell of 1.14 nm² by 25 Å, with a dipole correction. Its k-mesh is 3×3 for structures and 3×3 for energies, which are extrapolated from a Gaussian smearing of 0.2 eV. Each energy had a search for lower electronic states. rev-vdW-DF2's also tested for a magnet, and the other methods have spin only where it found one. Free molecules and solids were relaxed in rev-vdW-DF2 too, in cells and meshes of their own, and each method has one cutoff for them and the slab. Atoms count as bonded within 1.22 times the sum of their covalent radii plus 0.1 Å, and hollows of different stacking aren't told apart. Wavenumbers are with the slab held still, so by the reduced mass the stretch of a bond to one of its atoms is too low, by up to about half where that atom is much the lighter.", "search": "The learned potential PET-MAD relaxed 112 starts, which were made by docking it at random sites. It then tried 64 changes to the lowest. Another learned potential relaxed 144 more starts. DFT relaxed 5 of the proposed structures.", "known_errors": ["Against 9 binding energies of H, O and small molecules on Ru, Rh and Ir, derived from measurements, the mean absolute error was 0.33 eV (29% of the mean size) in rev-vdW-DF2, 0.49 (43%) in r²SCAN+rVV10, 0.33 (29%) in optB88-vdW and 0.29 (25%) in RPBE. In rev-vdW-DF2, all of them were too strong. RPBE's error is mostly that of NH₃ and two alkanes, which it binds too weakly or not at all. In rev-vdW-DF2, 7 differences between them of over 0.2 eV (0.61 on average) were 25% off, and 100% had the right sign. So rev-vdW-DF2 missed our pass mark (0.2 eV and 25%, with differences under 50% off and 85% right in sign). Trends between faces are barely tested. No measured case had a halogen, a precursor or a large ligand, or was on Mo or a compound.", "A random 75 early fragments were searched again, about three times as hard and from another seed. In rev-vdW-DF2 that found a state over 0.1 eV lower (3% of a mean formation energy) in 6 of them, by at most 0.8 eV. The larger ones among them had had about 50 to 65 starts on PET-MAD, where later ones have 112."], "first_starts_that_became_something_else_on_PET-MAD": {"BBr* + 2 Br*": 92, "BBr2* + Br*": 9}, "adsorption_energy_eV": {"reaction": "BBr3(g) → BBr3*", "rev-vdW-DF2": -0.81, "r²SCAN+rVV10": -0.96, "optB88-vdW": -0.82, "RPBE": 0.09, "range": "1.05 eV, 157% of their mean size (0.15 eV without RPBE)", "signs": "differ, but only by RPBE's"}, "formation_energy_eV": {"reaction": "3 HBr(g) + BH3(g) → BBr3* + 3 H2(g)", "rev-vdW-DF2": -2.9, "r²SCAN+rVV10": -3.05, "optB88-vdW": -2.93, "RPBE": -1.76, "range": "1.29 eV, 48% of their mean size (0.15 eV without RPBE)", "signs": "agree"}, "desorption": {"about": "Whole, by detailed balance with an ideal gas, assuming that every collision sticks with no barrier, on 15 sites a nm². It may react sooner. The adsorbate's atoms vibrate harmonically on a rigid slab, with imaginary modes and those under 50 cm⁻¹ raised to that, which understates the entropy of what is loosely bound.", "°C": [200, 300, 400], "rev-vdW-DF2_zero_point_change_on_adsorbing_eV": 0.01, "free_energy_of_adsorption_at_10_Pa_eV": {"rev-vdW-DF2": [0.47, 0.72, 0.96], "r²SCAN+rVV10": [0.31, 0.57, 0.81], "optB88-vdW": [0.45, 0.7, 0.95]}, "log10_rate_constant_per_s": {"rev-vdW-DF2": [8.7, 10.0, 10.8], "r²SCAN+rVV10": [7.1, 8.6, 9.7], "optB88-vdW": [8.5, 9.8, 10.7], "range": [1.6, 1.4, 1.1]}, "unbound_at_this_structure_or_too_weakly_bound_for_a_rate_in": ["RPBE"]}, "in_rev-vdW-DF2": {"bonded": "Br to 1 W (×2)", "bonds_to_the_slab_Å": {"Br1–W(s)": [2.76], "Br3–W(s)": [2.76]}, "own_bonds_Å": {"Br1–B2": 1.94, "B2–Br3": 1.94, "B2–Br4": 1.9}, "bader_charge_e": -0.09, "bader_charges_e": {"Br1": -0.48, "B2": 1.36, "Br3": -0.48, "Br4": -0.49}, "work_function_eV": {"clean": 5.02, "with_it": 4.29}, "d_band_centre_of_the_bonded_atoms_when_clean_eV": 0.0, "largest_move_of_a_slab_atom_Å": 0.06, "wavenumbers_cm-1": "13 31 35 42 72 76 158 165 247 299 711 798", "structure_Å": "Br1 0.00 0.00 2.82; B2 -0.97 -1.38 3.77; Br3 -1.94 -2.75 2.82; Br4 -0.98 -1.38 5.67; W(s) -0.05 -0.09 0.06; W(s) -1.88 -2.67 0.06"}, "doubts": ["Some of these results are doubtful; see the notes after them."], "notes_on_the_results": {"doubts": ["In DFT 4 of its 5 starts didn't stay whole, and the lowest of those became BBr* + 2 Br*, so this minimum may be a high and short-lived one, whose energy is no guide to how strongly the face binds it."]}, "run_times": ["a search for a fragment's poses with the learned potential PET-MAD (68 atoms): 357 s on 16 vCPUs (AMD EPYC).", "relaxations with a learned potential, and not DFT (68 atoms): 19 s on one shared H100.", "rev-vdW-DF2 relaxation of a slab, 6 runs (64 to 68 atoms): 78 to 671 s each on 16 vCPUs (AMD EPYC, Intel Xeon).", "rev-vdW-DF2 single point on a slab, with a search for lower electronic states, 3 runs (64 to 68 atoms): 122 to 489 s each on 16 vCPUs (AMD EPYC, Intel Xeon).", "r²SCAN+rVV10 single point on a slab, with a search for lower electronic states, 2 runs (64 to 68 atoms): 151 to 501 s each on 16 vCPUs (AMD EPYC, Intel Xeon).", "optB88-vdW single point on a slab, with a search for lower electronic states, 2 runs (64 to 68 atoms): 45 to 51 s each on 16 vCPUs (AMD EPYC).", "RPBE single point on a slab, with a search for lower electronic states, 2 runs (64 to 68 atoms): 29 to 36 s each on 16 vCPUs (AMD EPYC).", "rev-vdW-DF2 force constants of an adsorbate by finite differences in the DFT code (68 atoms): 933 s on 16 vCPUs (Intel Xeon)."]}